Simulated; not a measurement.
{"formula": "PuHfF7", "space_group": "P2_1", "property": "refractive index and optical absorption", "method": {"name": "r²SCAN by independent particles, moved to HSE06's gap, without excitons, local fields, phonons or spin–orbit coupling", "program": "dft", "known_error": "We have no test on magnets, and in our tests on 54 other crystals with direct gaps over 1.2 eV, it missed the refractive index measured below the gap by 3% on average."}, "notes": ["Spin–orbit coupling, which is left out, splits a partly filled f shell, and may change the gap and this spectrum markedly.", "The onsets share the error of HSE06's gap. We have no test on such magnets, and in our tests on four magnetic dioxides of actinides HSE06 missed the measured gap by 0.3 eV on average.", "The remaining notes are on the crystal's structure and ground state.", "A partly filled 5f shell has several states in r²SCAN, and a calculation can end in one that is up to 0.1 eV per atom above the lowest, with another gap and another ranking of the magnetic orders.", "r²SCAN puts the filled 5f levels of plutonium too high and the empty ones too low, so the real gap may be much wider than r²SCAN's, as it was by 1.5 to 2 eV in our tests of three dioxides.", "With spin–orbit coupling a gap in r²SCAN is usually too narrow, so it needn't be nearer the real one than the gap without.", "r²SCAN can choose the wrong magnetic order, or give one to a crystal that really has none."], "caution": "Some of these results are doubtful; see the notes after them.", "values": {"refractive_index_at_long_wavelengths": 1.49, "electronic_permittivity": 2.21, "refractive_index_at_589_nm": 1.5, "refractive_index_at_589_nm_by_polarisation": {"at 26° from a": 1.49, "along b": 1.5, "at 38° from c": 1.5}, "birefringence_at_long_wavelengths": 0.012, "birefringence_at_589_nm": 0.014, "abbe_number": 66, "onset_of_direct_absorption_at_1_per_μm_eV": 3.85, "onset_above_band_gap_eV": 0.17, "onset_of_direct_absorption_at_10_per_μm_eV": 7.25, "direct_absorption_at_589_nm_per_μm": 0, "efficiency_of_an_ideal_solar_cell_0.5_μm_thick_by_direct_absorption_percent": 0.2}, "structure": {"cell": {"a": 6.228, "b": 5.832, "c": 8.475, "beta": 101.95}, "sites": [["Pu", "2a", 0.1654, 0, 0.1826], ["Hf", "2a", 0.3032, 0.9898, 0.7187], ["F", "2a", 0.0671, 0.3182, 0.0217], ["F", "2a", 0.0526, 0.2055, 0.7101], ["F", "2a", 0.1058, 0.7179, 0.7176], ["F", "2a", 0.2523, -0.0046, 0.4796], ["F", "2a", 0.3563, 0.9817, 0.9613], ["F", "2a", 0.4515, 0.2648, 0.2795], ["F", "2a", 0.4723, 0.7414, 0.2594]], "relaxed_in": "r²SCAN", "starting_structure": "a guess, made by putting other elements into another crystal's structure, and relaxing or resizing it with learned potentials"}, "ground_state": {"method": "r²SCAN", "program": "dft", "energy_above_hull_meV_per_atom": 43, "magnetic_order": "ferromagnetic", "kind_of_order_is_decided_in_this_method": false}, "notes_on_the_results": {"notes": ["Every transition is moved up by 2.65 eV, which makes the least direct gap 3.68 eV, as in HSE06. That is also its band gap.", "The transition across r²SCAN's least direct gap, at Γ, is forbidden or nearly so: its Kane energy 2|p|²/m is under 0.01 eV. No transition at that point up to 3.0 eV higher has a mean Kane energy of 1 eV.", "Some polarisation reaches 1 per μm at 3.83 eV, and each has done so by 4.82 eV. But they don't all reach it at once until 6.13 eV.", "Up to 11 eV, the mean ε₂, smoothed by 0.1 eV, has peaks of 0.30 at 6.3 eV, 0.43 at 7.4 eV and 0.71 at 9.0 eV.", "The shift exceeds the gap that it corrects, so the strength of the absorption near the edge is uncertain. Where that absorption is strong, the index is uncertain too, even at long wavelengths. In a magnet one shift for all transitions is crude, and those within an ion's own shell, which colour many such crystals, are missing. With Pu, spin–orbit coupling could lower the edge by anything from almost nothing to about 1.2 eV, and no value from this spectrum is corrected for that. If p, d or f levels of Pu form a band edge, spin–orbit coupling mixes them, which can brighten a weak or forbidden transition, though not one that parity forbids, and can shrink the spread between polarisations. r²SCAN misplaces the f levels of Pu, so the transitions from or to them are unreliable.", "The remaining notes are on the crystal's structure and ground state.", "The ground state's moments on plutonium are the spins alone, without the orbital moments that spin–orbit coupling brings. The real moments on plutonium, and their order, may be quite different, or they may vanish.", "The magnetic order is undecided, since the lowest states are too close to rank with confidence."]}, "run_times": {"this_property": ["HSE06 single point with band energies, 2 runs (18 atoms, 24 k-points, bands at 4 k-points, spin-polarised): 8.9 to 9.1 min each on 16 vCPUs (AMD EPYC).", "PBEsol+U single point, 2 runs (18 atoms, 12 k-points, spin-polarised): 34 s to 3.4 min each on 4 vCPUs (Intel Xeon).", "PBEsol+U search for the lowest filling of the orbitals (18 atoms, 12 k-points, spin-polarised, light settings): 5.7 min on 4 vCPUs (Intel Xeon).", "r²SCAN single point with independent-particle optics, 2 runs (18 atoms, 144 k-points, spin-polarised): 7.1 min (1 k-point for the optics, 59 empty bands) and 34 min (96 empty bands, k·p interpolation between the k-points) on 16 vCPUs (Intel Xeon).", "Together these used 16 vCPU-hours."]}}